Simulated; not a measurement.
{"formula": "AgGaS2", "space_group": "I-42d", "property": "vacancy", "of": {"defect": "Ag vacancy", "charge": 0}, "method": {"name": "r²SCAN supercell, relaxed in a fixed cell", "program": "dft", "known_error": "In 25 pure metals the vacancy's energy was 0.3 eV from the measured one on average and up to 1.1 eV off, and five vacancies other than O's in compounds with a gap were 0.2 to 1.1 eV too low; no alloy or metallic compound was checked, and of magnetic compounds only two oxides, whose O vacancies were 0.3 and 0.9 eV too high."}, "notes": ["It is in a supercell of 64 atoms that repeats every 11.5 Å.", "In the compound the chemical potential of Ag is at most its element's, and wherever it is lower, the vacancy costs less by as much.", "This functional tends to spread holes that may really be localised, with a distortion and a deep level, and no starting structure was made to localise one.", "Only the neutral defect was calculated, though in a crystal with a gap a charged one may cost less.", "The remaining notes are on the crystal's structure and ground state.", "r²SCAN puts Cu's and Ag's filled d levels too high, so such a compound's gap is typically 0.6 to 1.1 eV too narrow, and can close."], "caution": "Some of these results are doubtful; see the notes after them.", "values": {"formation_energy_with_its_atom_put_in_its_element_eV": 1.03, "the_same_with_no_atom_moved_eV": 1.25, "element_as": "fcc Ag (space group Fm-3m)", "change_of_net_moment_muB": null}, "structure": {"cell": {"a": 5.756, "c": 10.392}, "sites": [["Ag", "4a", 0, 0, 0], ["Ga", "4b", 0, 0, 0.5], ["S", "8d", 0.2893, 0.25, 0.125]], "relaxed_in": "r²SCAN", "starting_structure": "a calculated one from the Materials Project"}, "ground_state": {"method": "r²SCAN", "program": "dft", "energy_above_hull_meV_per_atom": 0, "magnetic_order": "none"}, "notes_on_the_results": {"notes": ["Relaxing moves the nearest atoms: 4 S by 0.14 Å inwards on average.", "It has no moment in this cell, where both spins share an odd number of electrons equally, though a lone vacancy would have at least one unpaired. The crystal's gap in r²SCAN is 1.57 eV, and the vacancy leaves 1.0 holes in the valence band or near it. Electrons or holes crowd the band of so small a cell, and an estimate of that, 0.11 eV, has been taken off the energy. Even so, the vacancy's energy can lie 0.5 eV from a lone one's.", "A learned potential (PET-OMat) gave DFT its first guess, and found no other low minimum by pushing the atoms around this vacancy.", "The remaining notes are on the crystal's structure and ground state.", "The crystal's relaxation began in space group Cc with 8 atoms in the primitive cell, and ended within 0.03 Å of the higher symmetry of space group I-42d."]}, "run_times": {"this_property": ["The learned potential PET-OMat, relaxations of a supercell with a vacancy (63 atoms, 1 defect position): 38 s on 16 vCPUs (AMD EPYC).", "r²SCAN relaxation in a fixed cell, 2 runs (9 k-points): 40 s (64 atoms, 5 steps) and 64 s (63 atoms, 3 steps) on 16 vCPUs.", "r²SCAN single point, 4 runs (63 atoms): from 30 s (9 k-points) to 64 s (9 k-points, spin-polarised) on 16 vCPUs (AMD EPYC), summing to 3.2 min.", "r²SCAN single point, 2 runs (8 atoms): 8 s (72 k-points) and 10 s (96 k-points) on 4 vCPUs (AMD EPYC).", "Together these used 90 vCPU-minutes.", "Its runs, timed or not, include those on the perfect crystal, but not any shared ones behind its element's energy."]}}